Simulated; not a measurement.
{"formula": "RbInICl", "space_group": "R3m", "property": "refractive index and optical absorption", "method": {"name": "r²SCAN+rVV10 by independent particles, moved to HSE06's gap, without excitons, local fields, phonons or spin–orbit coupling", "program": "dft", "known_error": "In our tests on 54 crystals with direct gaps over 1.2 eV, it missed the refractive index measured below the gap by 3% on average, while Abbe numbers were about a quarter too high, and absorption near the edge was often only half the measured."}, "notes": ["If p, d or f levels of I form a band edge, spin–orbit coupling mixes them, which can shrink the spread between polarisations.", "The onsets share the error of HSE06's gap. In our tests on 31 oxides and halides of Zn, Cd, Ga, In, Ge, Sn or Sb, HSE06's gap was nearly always narrower than the measured one, by 0.55 eV on average.", "Coordinates of k are in the reciprocal axes of the conventional cell.", "The remaining notes are on the crystal's structure and ground state.", "The gap of a halide in r²SCAN+rVV10 is typically 25 to 35% too narrow, by our tests.", "With spin–orbit coupling a gap in r²SCAN+rVV10 is usually too narrow, so it needn't be nearer the real one than the gap without."], "caution": "Some of these results are doubtful; see the notes after them.", "values": {"refractive_index_at_long_wavelengths": 1.99, "electronic_permittivity": 3.97, "refractive_index_at_589_nm": 2.09, "refractive_index_at_589_nm_by_polarisation": {"across c": 2.07, "along c": 2.13}, "birefringence_at_long_wavelengths": 0.049, "birefringence_at_589_nm": 0.058, "abbe_number": 14, "onset_of_direct_absorption_at_1_per_μm_eV": 3.47, "onset_above_band_gap_eV": 0.11, "onset_of_direct_absorption_at_10_per_μm_eV": 4.03, "direct_absorption_at_589_nm_per_μm": 0, "efficiency_of_an_ideal_solar_cell_0.5_μm_thick_by_direct_absorption_percent": 1.3}, "structure": {"cell": {"a": 4.621, "c": 25.149}, "sites": [["Rb", "3a", 0, 0, 0], ["In", "3a", 0, 0, 0.1502], ["I", "3a", 0, 0, 0.5675], ["Cl", "3a", 0, 0, 0.7404]], "relaxed_in": "r²SCAN+rVV10", "starting_structure": "a calculated one from the Alexandria database"}, "ground_state": {"method": "r²SCAN+rVV10", "program": "dft", "energy_above_hull_meV_per_atom": 105, "magnetic_order": "none"}, "notes_on_the_results": {"notes": ["Every transition is moved up by 0.45 eV, which makes the least direct gap 3.39 eV, as in HSE06. The band gap in HSE06 is 3.37 eV, and without phonons nothing is absorbed between the two.", "The transition across r²SCAN+rVV10's least direct gap, at the zone-boundary point k = (0, 0, 1.5), is allowed: its Kane energy 2|p|²/m is 1.71 eV, as a mean over polarisations (0.00 across c and 5.1 along c).", "Some polarisation reaches 1 per μm at 3.41 eV, and at 3.97 eV all of them do, a spread of 0.57 eV. By axis, it is first reached at 3.97 eV across c and 3.41 eV along c.", "Up to 10 eV, the mean ε₂, smoothed by 0.1 eV, has 5 peaks, of which the lowest in energy and the most prominent are 4.3 at 4.3 eV, 8.5 at 5.2 eV, 7.3 at 5.8 eV and 5.5 at 6.6 eV.", "Spin–orbit coupling, which is left out, narrows the least direct gap by 0.09 eV, and may move the onsets by as much."]}, "run_times": {"this_property": ["HSE06 single point with band energies (4 atoms, 64 k-points, bands at 3 k-points): 12 s on 16 vCPUs (AMD EPYC).", "r²SCAN+rVV10 single point with independent-particle optics (4 atoms, 108 k-points, 50 bands, k·p interpolation between the k-points): 15 s on 4 vCPUs (Intel Xeon).", "r²SCAN+rVV10 single point with independent-particle optics (4 atoms, 108 k-points, 1 k-point for the optics, 11 empty bands): 14 s on 4 vCPUs (Intel Xeon).", "Together these used 5.1 vCPU-minutes."]}}